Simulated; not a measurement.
{"formula": "FeNi5Sb", "space_group": "P4/mmm", "property": "magnetocrystalline anisotropy and orbital moments", "method": {"name": "r²SCAN with spin–orbit coupling, in the projected form, by second variation, summed by tetrahedra", "program": "dft", "known_error": "On 20 ferromagnetic metals in our tests, given their measured structures and orders, it had the measured easy direction for 16 and the anisotropy constant within a factor of two for 10, but another order can reverse its sign. r²SCAN has no unique form for spins that can tilt. On 60 random magnets with small cells, in the DFT code but with smearing, older PAW data and coarser k-meshes, the spin–orbit part in its multicollinear form, which we trust less, differed from the projected form's by a median of 21%, and had the other sign for 6. In the projected form, second variation came within 10% of self-consistent runs for 56 of the 58 of those that had both."}, "notes": ["The anisotropy is for 0 K, and includes the dipolar energy. We haven't tested the orbital moments against measurements.", "The remaining notes are on the crystal's structure and ground state.", "r²SCAN puts the magnetic metals Cr, Fe and Co too low in energy beside many of their compounds, so one that has been made can seem unstable, most of all where that element is among its competing phases.", "r²SCAN can give a metal moments that are too large, or that the real one lacks, and can choose the wrong order."], "values": {"anisotropy_constant_MJ_per_m3": -0.49, "anisotropy_energy_meV_per_magnetic_atom": -0.14, "easy_plane_at_right_angles_to": "c", "direction_is_clear_of_the_k_point_error": true, "orbital_moments_μB": {"spins along c": {"Fe": 0.052, "Ni1": 0.033, "Ni2": 0.031}, "spins along a": {"Fe": 0.048, "Ni1": 0.034, "Ni2": 0.029}}}, "structure": {"cell": {"a": 3.551, "c": 7.146}, "sites": [["Fe", "1a", 0, 0, 0], ["Ni", "1c", 0.5, 0.5, 0], ["Ni", "4i", 0, 0.5, 0.2395], ["Sb", "1d", 0.5, 0.5, 0.5]], "relaxed_in": "r²SCAN", "starting_structure": "a calculated one from the Alexandria database"}, "ground_state": {"method": "r²SCAN", "program": "dft", "energy_above_hull_meV_per_atom": 91, "magnetic_order": "antiferromagnetic"}, "notes_on_the_results": {"notes": ["In the calculated order, spins are parallel out to 7.10 Å, and opposed in all of the Fe–Fe pairs at 7.15 Å and in all of the Ni1–Ni1 pairs at 7.15 Å. That leaves out the Ni atoms with smaller moments. An element's sites are numbered as they come in the structure. The real crystal's pattern can be another.", "Spin–orbit coupling is added to the collinear state by second variation. In r²SCAN the spin moments within atomic spheres are Fe ±3.22, Ni1 ±0.61, Ni2 ±0.49 μB. The magnetic atoms are taken to be those of Fe and Ni1.", "The spins lie in the plane at right angles to c. Along c they cost 0.138 meV per magnetic atom more, so K = −0.49 MJ/m³, to within about 0.01 from the k-points and how they are summed.", "In meV per magnetic atom, the energy along a less that along c is made of −0.057 from spin–orbit coupling in second variation with smearing, +0.006 from removing the smearing and −0.088 from the dipolar fields between the atoms (without a sample's shape). Half the change in each element's spin–orbit energy is Fe +0.011, Ni −0.087, Sb +0.018. That splits what two elements cause together equally between them, and would add up to the first part if second order were exact.", "Orbital moments are means over a site's atoms, projected on orthogonalised (Löwdin) atomic orbitals, in second variation, and positive where parallel to the atom's spin.", "The dipolar part is summed over the spin density of the run without spin–orbit coupling. It leaves out each atom's field on itself, taking an atom to be all the points that lie nearest to it.", "In its projected form, r²SCAN sees the spin density only along the direction that is being tested, so a tilt of the spins away from that direction has no exchange field.", "The finest k-mesh has 2,904 points. The directions' energies are summed on it by tetrahedra, which have no smearing but converge more slowly with the k-mesh. The density, the spin and orbital moments and the elements' shares have a Gaussian smearing of 0.1 eV. The PAW data and the cutoff, of 561 eV, are the defaults of the DFT code."]}, "run_times": {"this_property": ["r²SCAN single point (14 atoms, 363 k-points, spin-polarised): 12 s on 8 vCPUs (Intel Xeon).", "NumPy and SciPy, dipolar sum over the spin density: 2 s on 8 vCPUs (Intel Xeon).", "r²SCAN single point with force-theorem magnetic anisotropy, continued from the converged state (14 atoms, 363 k-points, 2,904-point k-mesh for the non-self-consistent bands, spin-polarised): 3.2 min on 8 vCPUs (Intel Xeon).", "Together these used 28 vCPU-minutes."]}}